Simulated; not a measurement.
{"formula": "C15H12BrClN2O3", "space_group": "Cc", "property": "refractive index and optical absorption", "method": {"name": "r²SCAN+rVV10 by independent particles, moved to HSE06's gap, without excitons, local fields, phonons or spin–orbit coupling", "program": "dft", "known_error": "In our tests on three crystals of molecules or rare-gas atoms the refractive index was 6 to 9% too high, partly because their relaxed cells are denser than the measured ones."}, "notes": ["Local fields, which are strong in a molecule or a molecular ion, would lower the index most along its bonds, and can halve the birefringence, though they hardly changed a carbonate's.", "The onsets rest on HSE06's gap, which is too narrow in such crystals, and leave out excitons, which lower a real edge and so take back much of that error, or reverse it. In our two tests, that gap lay 0.3 and 0.4 eV above the measured edge of absorption.", "Coordinates of k are in the reciprocal axes of the conventional cell.", "The remaining notes are on the crystal's structure and ground state.", "In a crystal of molecules, the gap in r²SCAN+rVV10 was typically 35 to 45% narrower than by G₀W₀ in our tests."], "structure": {"cell": {"a": 10.372, "b": 12.774, "c": 10.767, "beta": 94.54}, "sites": [["C", "4a", 0, 0.0215, 0], ["C", "4a", 0.0078, 0.1053, 0.0822], ["C", "4a", 0.0255, 0.2762, 0.2443], ["C", "4a", 0.1532, 0.358, 0.8009], ["C", "4a", 0.1624, 0.2692, 0.7284], ["C", "4a", 0.1955, 0.353, 0.9268], ["C", "4a", 0.2139, 0.1752, 0.7769], ["C", "4a", 0.2476, 0.2622, 0.9789], ["C", "4a", 0.257, 0.1725, 0.9052], ["C", "4a", 0.3059, 0.0767, 0.9627], ["C", "4a", 0.359, 0.1813, 0.3655], ["C", "4a", 0.4006, 0.3681, 0.3403], ["C", "4a", 0.4059, 0.2819, 0.4208], ["C", "4a", 0.4454, 0.4656, 0.3789], ["C", "4a", 0.4593, 0.297, 0.5444], ["H", "4a", 0.02, 0.3534, 0.2867], ["H", "4a", 0.0382, 0.0536, 0.5319], ["H", "4a", 0.0551, 0.0948, 0.1745], ["H", "4a", 0.1264, 0.2529, 0.2406], ["H", "4a", 0.1108, 0.429, 0.761], ["H", "4a", 0.2562, 0.0325, 0.7588], ["H", "4a", 0.2793, 0.2575, 0.0771], ["H", "4a", 0.3327, 0.0765, 0.0629], ["H", "4a", 0.3605, 0.3559, 0.2455], ["H", "4a", 0.3765, 0.1046, 0.5365], ["H", "4a", 0.437, 0.469, 0.8149], ["H", "4a", 0.4742, 0.2806, 0.7984], ["O", "4a", 0.2202, 0.0915, 0.7033], ["O", "4a", 0.3257, 0.1724, 0.2535], ["O", "4a", 0.4633, 0.2132, 0.6219], ["N", "4a", 0.3128, 0.0053, 0.3934], ["N", "4a", 0.3537, 0.0968, 0.4432], ["Br", "4a", 0.0955, 0.2719, 0.56], ["Cl", "4a", 0.1757, 0.4624, 0.0191]], "relaxed_in": "r²SCAN+rVV10", "starting_structure": "a measured one from the Crystallography Open Database"}, "values": {"refractive_index_at_long_wavelengths": 1.88, "electronic_permittivity": 3.55, "refractive_index_at_589_nm": 1.98, "refractive_index_at_589_nm_by_polarisation": {"at 16° from a": 1.61, "at 21° from c": 2.02, "along b": 2.27}, "birefringence_at_long_wavelengths": 0.52, "birefringence_at_589_nm": 0.656, "abbe_number": 9.5, "onset_of_direct_absorption_at_1_per_μm_eV": 3.27, "onset_above_band_gap_eV": 0.0, "onset_of_direct_absorption_at_10_per_μm_eV": 3.29, "direct_absorption_at_589_nm_per_μm": 0, "efficiency_of_an_ideal_solar_cell_0.5_μm_thick_by_direct_absorption_percent": 2.5}, "ground_state": {"method": "r²SCAN+rVV10", "program": "dft", "energy_above_hull_meV_per_atom": 323, "magnetic_order": "none"}, "notes_on_the_results": {"notes": ["Every transition is moved up by 0.73 eV, which makes the least direct gap 3.27 eV, as in HSE06. That is also its band gap, to within 0.02 eV.", "The transition across r²SCAN+rVV10's least direct gap, at the zone-boundary point k = (0, 1, 0), is weak: its Kane energy 2|p|²/m is 0.66 eV, as a mean over polarisations. Several states lie at each end, and the Kane energy is summed over those at one end. The first transition at that point whose mean Kane energy is 1 eV or more lies 0.54 eV higher. But absorption is strong just above that gap, so the transition across the least direct gap doesn't describe the edge.", "Some polarisation reaches 1 per μm at 3.27 eV, and at 3.47 eV all of them do, a spread of 0.21 eV. The first polarisation lies along b and the last at 37° from c, 90° apart.", "Up to 10 eV, the mean ε₂, smoothed by 0.1 eV, has 6 peaks, of which the lowest in energy and the most prominent are 3.5 at 3.5 eV, 2.7 at 4.1 eV, 3.2 at 5.5 eV and 2.7 at 6.5 eV.", "The remaining notes are on the crystal's structure and ground state.", "Its volume ends 7% smaller than in the measured structure from which it began. The calculation leaves out thermal and zero-point expansion."]}, "run_times": {"this_property": ["HSE06 single point with band energies (68 atoms, 18 k-points, bands at 5 k-points): 73 s on 32 vCPUs (Intel Xeon).", "r²SCAN+rVV10 single point with independent-particle optics (68 atoms, 30 k-points, 283 bands, k·p interpolation between the k-points): 2.5 min on 16 vCPUs (Intel Xeon).", "r²SCAN+rVV10 single point with independent-particle optics (68 atoms, 30 k-points, 1 k-point for the optics, 97 empty bands): 1.7 min on 16 vCPUs (Intel Xeon).", "Together these used 1.8 vCPU-hours."]}}